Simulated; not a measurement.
{"formula": "C8H4Cu3N7", "space_group": "C2/c", "property": "electric field gradients and quadrupole couplings", "method": {"name": "r²SCAN+rVV10", "program": "dft", "known_error": "In our tests on 74 crystals, 83 quadrupole couplings of various elements lay typically 10% from the measured ones, and within 25% four times in five, though small ones can be far off."}, "notes": ["The gradients are for atoms at rest. Vzz is the tensor's principal value of largest size. A coupling is the size of eQVzz/h, for the isotope's tabulated quadrupole moment Q (Stone, IAEA, INDC(NDS)-0833, 2021). A site's number counts its element's sites in the structure's order.", "Our tests had no ²H, and no ¹⁴N in a molecule. Where water or a CH₃, NH₃ or NH₄ group turns, a measured coupling is an average, and can be far smaller.", "The remaining notes are on the crystal's structure and ground state.", "The gap in r²SCAN+rVV10 is typically 20 to 30% too narrow, by our tests."], "caution": "Some of these results are doubtful; see the notes after them.", "structure": {"cell": {"a": 12.019, "b": 11.785, "c": 8.58, "beta": 128.43}, "sites": [["Cu", "4e", 0, 0.0535, 0.25], ["Cu", "8f", 0.1824, 0.0973, 0.9064], ["C", "4e", 0, 0.4594, 0.25], ["C", "4e", 0, 0.5831, 0.25], ["C", "8f", 0.0729, 0.2814, 0.4211], ["C", "8f", 0.0759, 0.3986, 0.4276], ["C", "8f", 0.1495, 0.0145, 0.5367], ["N", "4e", 0, 0.2225, 0.25], ["N", "8f", 0.0688, 0.2451, 0.8232], ["N", "8f", 0.1148, 0.3519, 0.8735], ["N", "8f", 0.1767, 0.0543, 0.6827], ["H", "8f", 0.1308, 0.2317, 0.5566], ["H", "8f", 0.1372, 0.4415, 0.5699]], "relaxed_in": "r²SCAN+rVV10", "starting_structure": "a measured one from the Crystallography Open Database"}, "values": {"sites": {"Cu1": {"Vzz_1e21_V_per_m2": 9.18, "asymmetry": 0.23, "Vzz_axis": "at 90° to its shortest bond (to N)", "isotope": "63Cu", "quadrupole_coupling_size_MHz": 48.8, "highest_NQR_line_MHz": 24.6}, "Cu2": {"Vzz_1e21_V_per_m2": 1.69, "asymmetry": 0.63, "Vzz_axis": "at 78° to its shortest bond (to C)", "isotope": "63Cu", "quadrupole_coupling_size_MHz": 9.01, "highest_NQR_line_MHz": 4.8}, "C1": {"Vzz_1e21_V_per_m2": 2.81, "asymmetry": 0.68}, "C2": {"Vzz_1e21_V_per_m2": -1.54, "asymmetry": 0.49}, "C3": {"Vzz_1e21_V_per_m2": 3.12, "asymmetry": 0.92}, "C4": {"Vzz_1e21_V_per_m2": 3.08, "asymmetry": 0.17}, "C5": {"Vzz_1e21_V_per_m2": -5.17, "asymmetry": 0.16}, "N1": {"Vzz_1e21_V_per_m2": -6.36, "asymmetry": 0.25, "isotope": "14N", "quadrupole_coupling_size_MHz": 3.14, "highest_NQR_line_MHz": 2.55}, "N2": {"Vzz_1e21_V_per_m2": 6.62, "asymmetry": 0.98, "isotope": "14N", "quadrupole_coupling_size_MHz": 3.27, "highest_NQR_line_MHz": 3.25}, "N3": {"Vzz_1e21_V_per_m2": -6.38, "asymmetry": 0.83, "isotope": "14N", "quadrupole_coupling_size_MHz": 3.15, "highest_NQR_line_MHz": 3.02}, "N4": {"Vzz_1e21_V_per_m2": -5.58, "asymmetry": 0.09, "isotope": "14N", "quadrupole_coupling_size_MHz": 2.76, "highest_NQR_line_MHz": 2.13}, "H1": {"Vzz_1e21_V_per_m2": 2.72, "asymmetry": 0.08, "isotope": "2H", "quadrupole_coupling_size_MHz": 0.188, "highest_NQR_line_MHz": 0.145}, "H2": {"Vzz_1e21_V_per_m2": 2.78, "asymmetry": 0.06, "isotope": "2H", "quadrupole_coupling_size_MHz": 0.192, "highest_NQR_line_MHz": 0.147}}}, "ground_state": {"method": "r²SCAN+rVV10", "program": "dft", "energy_above_hull_meV_per_atom": 265, "magnetic_order": "none"}, "notes_on_the_results": {"notes": ["By Löwdin's projections, Cu1's d orbitals hold 9.70 electrons, and dxy + dx²−y² − (dxz + dyz)/2 − dz² is −0.10, with z along the axis of Vzz; Cu2's d orbitals hold 9.64 electrons, and dxy + dx²−y² − (dxz + dyz)/2 − dz² is −0.02, with z along the axis of Vzz. These counts move charge from anions to cations, so they compare only between sites with like neighbours, and to about 0.03 electron. A positive imbalance makes Vzz more positive, but uneven p orbitals, which aren't counted, often outweigh it.", "Where the asymmetry is near 1, Vzz's sign and axis say little.", "The remaining notes are on the crystal's structure and ground state.", "Its volume ends 6% smaller than in the measured structure from which it began."]}, "run_times": {"this_property": ["r²SCAN+rVV10 single point with electric field gradients (44 atoms, 105 k-points): 29 s on 16 vCPUs (AMD EPYC).", "r²SCAN+rVV10 single point (44 atoms, 105 k-points): 38 s on 16 vCPUs (AMD EPYC).", "Together these used 18 vCPU-minutes."]}}